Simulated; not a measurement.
{"formula": "Na3Sn2ClF6", "space_group": "R-3c", "property": "point defect", "of": {"defect": "O on F's site"}, "method": {"name": "HSE06 supercell at one k-point, with the atoms held where r²SCAN left them after a search in PBEsol, and corrected for its size", "program": "VASP 6.6.1, with our DFT code for the band gap and the permittivities, and pydefect 0.10.1 for the correction"}, "notes": ["Charges from +1 to −1 were calculated, in a supercell of 72 atoms whose images lie 9.9 Å apart. There, at one mean-value k-point, away from Γ, VASP relaxed ten defect structures with PBEsol, and then, with r²SCAN, the best at each charge that the defect held. A relaxation stops, often at its first step in the second functional, once it is predicted to gain under 4 meV more in the first or 8 meV in the second, and that gain is counted. One that runs out of steps may have up to 50 meV left. The size correction (after Kumagai and Oba) uses a static permittivity of 6.1 to 13.3 by axis.", "Only the nearest neighbours are listed, so longer bonds may be left out.", "The remaining notes are on the crystal's structure and ground state.", "The gap of a halide in r²SCAN is typically 25 to 35% too narrow, by our tests."], "caution": "Some of these results are doubtful; see the notes after them.", "structure": {"cell": {"a": 5.722, "c": 42.993}, "sites": [["Na", "6b", 0, 0, 0], ["Na", "12c", 0, 0, 0.1844], ["Sn", "12c", 0, 0, 0.1081], ["Cl", "6a", 0, 0, 0.25], ["F", "36f", 0.0434, 0.418, 0.3069]], "relaxed_in": "r²SCAN", "starting_structure": "a calculated one from the Materials Cloud three-dimensional crystals database, as copied in the data set Massive Atomic Diversity"}, "values": {"host_band_gap_eV": 4.23, "stable_charges": null, "transition_levels": [{"charges": "+1/-1", "above_valence_band_eV": null, "below_conduction_band_eV": null}]}, "ground_state": {"method": "r²SCAN", "program": "our DFT code", "energy_above_hull_meV_per_atom": 0, "magnetic_order": "none"}, "notes_on_the_results": {"notes": ["VASP then ran HSE06 on three of the defect's structures and on the perfect cell, with the atoms held. Those are the states that were stable in r²SCAN or might become so, and the hybrid hasn't tested any other charge. The valence-band top is the perfect cell's highest level, moved by r²SCAN's step from its k-point to the true top, and the gap of 4.2 eV is HSE06's by our DFT code. These values leave out spin–orbit coupling, which narrows the ground state's gap by 0.02 eV.", "The study in r²SCAN has these doubts. At a charge of +1, but for the move of the valence-band top to HSE06's, holes are bound hardly more deeply than in the perfect crystal, if at all, and may lie on the host. So that charge isn't counted. Whether a charge more positive than −1 is stable isn't known, since that turns on an energy that this method can't give. The hybrid ran only on its structures, so a level beside a charge of +1 isn't settled here either.", "As the Fermi level rises through the gap, the defect's charge seems to go from +1 to −1. (+1/−1) isn't settled, and came out 1.87 eV above the valence-band top and 2.36 eV below the conduction-band bottom. It takes more than one electron at once (negative U), and there the charge 0 lies 0.48 eV higher.", "Counting from the valence-band top, the study from r²SCAN's energies, in the same gap, has (+1/−1) at 1.77 eV. Not all of that study's levels are settled.", "At a charge of −1, it has 1 Sn at 1.93 Å and 3 Na at 2.21 to 2.34 Å, where F had 1 Sn at 2.08 Å and 3 Na at 2.27 to 2.45 Å. At a charge of +1, it has 1 Sn at 1.89 Å and 3 Na at 2.19 to 2.40 Å, where F had 1 Sn at 2.08 Å and 3 Na at 2.27 to 2.45 Å, and 3 Cl atoms have moved 1.1 to 1.4 Å off their sites.", "HSE06 often makes so wide a gap too narrow, by a few tenths of an eV or, in the widest, by over 2 eV, so levels may lie further from one edge or both than is given, and one just inside the true gap may be missed."], "on_the_method": {"known_error": "Only two deep acceptors' levels were checked, which were 0.06 and 0.13 eV deeper than measured."}}, "run_times": {"this_property": ["Our DFT code, r²SCAN single point (24 atoms, 32 k-points): 11 s on 4 vCPUs (AMD EPYC).", "Our DFT code, HSE06 single point with band energies (24 atoms, 16 k-points, bands at 2 k-points): 75 s on 16 vCPUs (AMD EPYC).", "Our DFT code, r²SCAN single point with band energies (24 atoms, 50 k-points, bands at 4 k-points): 13 s on 4 vCPUs (AMD EPYC).", "Our DFT code, r²SCAN DFPT Γ-point phonons, permittivity and Born charges with their ground state (24 atoms, 32 k-points, further k-points of its own for the field's response): 70 s on 16 vCPUs (AMD EPYC).", "pydefect, finite-size charge corrections, 12 runs: 2 to 5 s each on 4 vCPUs, summing to 37 s.", "Its runs, timed or not, include those on the perfect crystal, and the semilocal search for the defect's structures."]}}